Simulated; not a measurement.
{"reaction": "Co(EtCp)2 + NH3 → Co(EtCp)(NH2) + EtCpH", "what": "Exchange of EtCp in bis(ethylcyclopentadienyl)cobalt with NH3, in the gas", "ligands": {"EtCp": "ethylcyclopentadienyl", "NH2": "amido"}, "about": "Each species is calculated as one uncharged molecule in vacuum, in its lowest form found, whatever its form in a real solid, liquid or vapour. Molecules are chosen to fill series, and some have never been made.", "series": ["Exchange of EtCp in M(EtCp)2 with NH3, in the gas", "Exchange of X in CoX2 with NH3, in the gas", "Exchange of EtCp in Co(EtCp)2 with a co-reactant, in the gas"], "method": {"program": "The DFT code, in Gaussian basis sets, with all electrons and scalar relativity (X2C).", "structures": "Shapes, conformers and spins were searched with the learned potential OrbMol-v2. The lowest few of each spin were then relaxed in PBE0-D3(BJ), which also gave the harmonic vibrations. That used x2c-TZVPPall on C and H, and the energies' basis on other atoms.", "energies": "Single points on those structures, each with a search for lower electronic states, in x2c-TZVPPall (quadruple zeta from K on) with added diffuse functions, and with no counterpoise correction. Open shells are unrestricted, and so is a singlet where that lowers it. Each species has the spin that is lowest in ωB97M-V, which is the main method. ωB97M(2) is a double hybrid. Its second-order term can fail badly for a partly filled d shell, above all in the first row.", "thermal_terms": "An ideal gas at 1 bar, of rigid rotors with PBE0-D3(BJ)'s unscaled harmonic vibrations. The entropy of modes under about 100 cm⁻¹ is damped by Grimme's formula. Only one conformer counts, so entropies and free energies of floppy molecules are rough. All the methods share these terms, and the spin–orbit shift.", "charges_and_bond_orders": "Intrinsic charges and spin populations come from the DFT code's own form of intrinsic atomic orbitals, and bond orders are Wiberg–Mayer indices in similar orbitals.", "spin_orbit_coupling": "Only degenerate radicals' first-order lowering is counted, from their PBE0 orbitals, or for a free atom from the DFT code's built-in PBE atom."}, "check_against_measurements": "This reaction counts as unchecked, as the check had too few cases like it. On 30 measured exchange enthalpies (nearly all the mean, per ligand, of replacing all of a centre's halides, methyls or hydrides with HF or water), ωB97M-V is off by a mean of 5 kJ/mol (11%), and passes the marks that were set beforehand.", "check_of_the_search": "Of 139 random reactions that were searched again, with 2.5 times the effort and other random starts, 0 of 263 species and 2 of 32 saddles came out over 4 kJ/mol lower. The largest fall in a barrier was 41 kJ/mol (13%). The reaction enthalpies moved by a mean of 0.1 kJ/mol (0.04%). That leaves out 1 whose repeat hadn't ended.", "doubts": ["Some of these results are doubtful; see the notes after them."], "products_less_reactants": {"enthalpy_at_298_K_kJ_per_mol": {"ωB97M-V": 125.3, "PBE0-D3(BJ)": 121.1, "r²SCAN-D4": 162.0, "ωB97M(2)": 261.7}, "agreement": "The 4 values agree on its sign. They span 141 kJ/mol, or 112% of ωB97M-V's.", "its_parts_kJ_per_mol": {"ωB97M-V electronic energy": 128.9, "spin–orbit shift": 0.0, "PBE0-D3(BJ) zero-point energy": -2.0, "heating to 298 K": -1.6}, "PBE0-D3(BJ)_entropy_at_298_K_J_per_mol_K": 74, "ωB97M-V_Gibbs_energy_at_1_bar_kJ_per_mol": {"298 K": 103, "500 K": 88, "700 K": 73}, "D3(BJ)_dispersion's_part_of_PBE0's_value_kJ_per_mol": 19.3}, "barrier": {"path": "One step, in the reactant's spin, in which one molecule of the co-reactant binds to the centre, and passes a hydrogen to the leaving ligand's donor atom. No other mechanism was searched, and one may be faster. No saddle in the product's spin was searched, nor the crossing to it, so the real rate may be higher or lower by powers of ten. Any complex of the two reactants isn't calculated here. Where a Lewis acid meets a base such as NH3 or H2O, the barrier from their complex can be higher by 100 kJ/mol or more.", "search": "It's the lowest found in 40 tries with the learned potential OrbMol-v2, refined in PBE0-D3(BJ). Only the potential's own saddle, which lies close by, was followed downhill to both sides.", "check_against_measurements": "This kind of step is unchecked, as the check had no such case. A check on 9 measured activation energies (of β-hydride elimination from alkyls of B, Al and Ga, and of the decay of SiH4, Si2H6 and GeH4) missed its marks, as only 5 gave a saddle in PBE0. With ωB97M-V added for such saddles, 9 of the same cases give one, and ωB97M-V is off by a mean of 10 kJ/mol (6.3%), and most on Si2H6, whose saddle lies under its products. Its changes between like molecules are 83% off, and too few are clear for a verdict.", "notes": ["The saddle is a doublet, and leads to products of that spin or to their complex. Reaching the quartet product needs a change of spin, and a saddle in that spin may lie lower."], "from_the_separate_reactants_to_the_saddle_without_tunnelling": {"enthalpy_at_298_K_kJ_per_mol": {"ωB97M-V": 138.7, "PBE0-D3(BJ)": 121.5, "r²SCAN-D4": 111.8, "ωB97M(2)": 172.3}, "agreement": "The 4 values agree on its sign. They span 60 kJ/mol, or 44% of ωB97M-V's.", "its_parts_kJ_per_mol": {"ωB97M-V electronic energy": 145.0, "spin–orbit shift": 0.0, "PBE0-D3(BJ) zero-point energy": -1.2, "heating to 298 K": -5.1}, "PBE0-D3(BJ)_entropy_at_298_K_J_per_mol_K": -150, "ωB97M-V_Gibbs_energy_at_1_bar_kJ_per_mol": {"298 K": 183, "500 K": 215, "700 K": 247}, "D3(BJ)_dispersion's_part_of_PBE0's_value_kJ_per_mol": -7.6}, "saddle_in_PBE0-D3(BJ)": {"imaginary_wavenumber_cm⁻¹": 705, "breaking": [{"bond": "N–H", "length_Å": 1.534, "order": 0.28}, {"bond": "Co–C", "length_Å": 3.058, "order": 0.03}], "forming": [{"bond": "C–H", "length_Å": 1.227, "order": 0.57}, {"bond": "Co–N", "length_Å": 1.898, "order": 0.58}], "moving_hydrogen's_intrinsic_charge_e": 0.25, "centre's_intrinsic_charge_e": 0.95, "atoms_Å": "Co 0.000 0.000 0.000; C -1.310 -1.189 2.494; C -2.613 -1.233 1.825; C -3.879 -0.792 2.477; C -5.097 -0.808 1.572; C -2.418 -1.562 0.520; C -1.018 -1.872 0.309; C -0.351 -1.703 1.518; H -1.208 -1.426 3.549; H -3.728 0.218 2.876; H -4.061 -1.423 3.355; H -5.989 -0.490 2.114; H -4.964 -0.135 0.723; H -5.283 -1.809 1.178; H -3.173 -1.586 -0.252; H -0.647 -2.427 -0.539; H 0.654 -2.029 1.743; C 1.183 -0.808 -1.541; C 0.057 -0.149 -2.124; C -0.960 -0.782 -3.017; C -2.284 -0.040 -3.074; C 0.113 1.195 -1.707; C 1.268 1.353 -0.879; C 1.964 0.124 -0.826; H 1.402 -1.861 -1.645; H -0.541 -0.859 -4.026; H -1.128 -1.813 -2.691; H -2.159 0.962 -3.489; H -2.716 0.063 -2.077; H -3.000 -0.570 -3.704; H -0.600 1.969 -1.943; H 1.562 2.266 -0.385; H 2.872 -0.079 -0.281; N -0.472 1.108 1.467; H -1.107 0.010 2.331; H 0.334 1.300 2.054; H -0.825 2.018 1.187"}}, "rates": {"method": "Transition-state theory for this one path, with no tunnelling or recrossing, for a free precursor molecule in 100 Pa of the co-reactant. It's capped where the step or its reverse would outrun the collisions of hard spheres 5 Å across. Where the two bind by over about 90 kJ/mol, most of the precursor can be held as their complex, and reacts more slowly than this. No saddle in the product's spin was searched, nor the crossing to it, so the real rate may be higher or lower by powers of ten. It's the forward rate alone, in the high-pressure limit, so a small molecule at a reactor's pressure can be far slower, and a surface far faster. The rates aren't checked against measurements, and an error of 10 kJ/mol changes one 8-fold at 300 °C. The methods share their entropies, whose error can be tenfold too, and isn't in the spread.", "200 °C": {"log10_of_the_rate_per_s": {"ωB97M-V": -13.3, "PBE0-D3(BJ)": -11.4, "r²SCAN-D4": -10.3, "ωB97M(2)": -18.3}, "spread_across_methods_in_powers_of_ten": 8.0, "in_ωB97M-V": {"set_by": "the saddle", "ΔH_kJ_per_mol": 138, "log10_of_the_prefactor_of_exp(−ΔH/RT)_per_s": 2.0}}, "300 °C": {"log10_of_the_rate_per_s": {"ωB97M-V": -10.6, "PBE0-D3(BJ)": -9.0, "r²SCAN-D4": -8.2, "ωB97M(2)": -13.7}, "spread_across_methods_in_powers_of_ten": 5.5, "in_ωB97M-V": {"set_by": "the saddle", "ΔH_kJ_per_mol": 139, "log10_of_the_prefactor_of_exp(−ΔH/RT)_per_s": 2.0}}, "400 °C": {"log10_of_the_rate_per_s": {"ωB97M-V": -8.7, "PBE0-D3(BJ)": -7.4, "r²SCAN-D4": -6.6, "ωB97M(2)": -11.3}, "spread_across_methods_in_powers_of_ten": 4.7, "in_ωB97M-V": {"set_by": "the saddle", "ΔH_kJ_per_mol": 139, "log10_of_the_prefactor_of_exp(−ΔH/RT)_per_s": 2.1}}}, "species": [{"species": "Co(EtCp)2", "name": "bis(ethylcyclopentadienyl)cobalt", "formula": "C14H18Co", "spin": "doublet", "⟨S²⟩_in_ωB97M-V": 0.77, "spins_tried": ["doublet", "quartet"], "electronic_energies_of_other_low_spins_over_this_one_kJ_per_mol": {"quartet": {"ωB97M-V": 18.5, "PBE0-D3(BJ)": 21.3, "r²SCAN-D4": 62.9, "ωB97M(2)": 144.6}}, "starts_relaxed": {"by the learned potential": 90, "by DFT, until clearly higher": 4}, "in_PBE0-D3(BJ)": {"bonds_to_the_centre": [{"ligand": "EtCp", "count": 2, "binds": "by 5 of its 5 possible donor atoms", "distances_Å": {"Co–C": [2.072, 2.088, 2.104, 2.121, 2.134]}, "sum_of_those_bonds'_orders": 1.22, "ligand's_intrinsic_charge_e": -0.46}], "angles_degrees": {"EtCp–Co–EtCp": [179]}, "centre's_charge_e": {"intrinsic": 0.92, "Bader": 0.74}, "centre's_intrinsic_spin_population": 0.9, "dipole_moment_D": 0.59, "highest_filled_level_eV": -4.26, "orbital_gap_eV": 3.22, "zero_point_energy_kJ_per_mol": 736.6, "entropy_at_298_K_J_per_mol_K": 504, "strongest_harmonic_infrared_bands_[cm⁻¹,km/mol]": [[809, 130], [1055, 24], [3032, 50], [3053, 45], [3128, 108]], "atoms_Å": "Co 0.000 0.000 0.000; C 0.331 -1.594 1.360; C -0.341 -0.499 1.999; C 0.154 0.222 3.211; C -0.480 1.583 3.436; C -1.603 -0.340 1.367; C -1.646 -1.228 0.272; C -0.461 -2.032 0.293; H 1.306 -1.969 1.630; H 1.241 0.323 3.144; H -0.030 -0.412 4.086; H -0.051 2.073 4.311; H -0.329 2.232 2.572; H -1.556 1.497 3.601; H -2.345 0.404 1.609; H -2.449 -1.312 -0.444; H -0.212 -2.806 -0.415; C 0.260 2.055 -0.461; C 1.519 1.418 -0.205; C 2.503 1.850 0.835; C 3.529 0.794 1.207; C 1.711 0.425 -1.201; C 0.532 0.358 -1.970; C -0.353 1.397 -1.534; H -0.159 2.864 0.117; H 3.020 2.743 0.467; H 1.958 2.171 1.727; H 4.150 0.525 0.351; H 3.042 -0.116 1.561; H 4.192 1.156 1.994; H 2.559 -0.236 -1.284; H 0.336 -0.336 -2.773; H -1.333 1.602 -1.937"}}, {"species": "NH3", "name": "ammonia", "formula": "H3N", "smiles": "N", "spin": "singlet"}, {"species": "Co(EtCp)(NH2)", "name": "amido(ethylcyclopentadienyl)cobalt", "formula": "C7H11CoN", "spin": "quartet", "⟨S²⟩_in_ωB97M-V": 3.765, "spins_tried": ["doublet", "quartet"], "electronic_energies_of_other_low_spins_over_this_one_kJ_per_mol": {"broken-symmetry doublet (a mixture of spins, with ⟨S²⟩ = 1.01 in ωB97M-V)": {"ωB97M-V": 50.7, "PBE0-D3(BJ)": 47.0, "r²SCAN-D4": 16.1, "ωB97M(2)": -18.0}}, "starts_relaxed": {"by the learned potential": 74, "by DFT, until clearly higher": 6}, "in_PBE0-D3(BJ)": {"bonds_to_the_centre": [{"ligand": "EtCp", "count": 1, "binds": "by 5 of its 5 possible donor atoms", "distances_Å": {"Co–C": [2.133, 2.186, 2.194, 2.274, 2.296]}, "sum_of_those_bonds'_orders": 0.82, "ligand's_intrinsic_charge_e": -0.65}, {"ligand": "NH2", "count": 1, "distances_Å": {"Co–N": 1.816}, "bond_order": 0.8, "relaxed_force_constant_N_per_m": 329, "ligand's_intrinsic_charge_e": -0.53}], "angles_degrees": {"EtCp–Co–N": [151]}, "centre's_charge_e": {"intrinsic": 1.18, "Bader": 1.01}, "centre's_intrinsic_spin_population": 2.58, "dipole_moment_D": 0.4, "highest_filled_level_eV": -5.66, "orbital_gap_eV": 4.14, "zero_point_energy_kJ_per_mol": 432.9, "entropy_at_298_K_J_per_mol_K": 432, "strongest_harmonic_infrared_bands_[cm⁻¹,km/mol]": [[337, 94], [624, 34], [683, 63], [815, 68], [3126, 58]], "atoms_Å": "Co 0.000 0.000 0.000; C -2.046 -0.719 -0.334; C -2.164 0.692 -0.338; C -2.991 1.507 0.604; C -2.236 2.652 1.264; C -1.356 1.176 -1.396; C -0.754 0.076 -2.050; C -1.177 -1.108 -1.392; H -2.545 -1.384 0.355; H -3.852 1.908 0.059; H -3.400 0.846 1.372; H -1.826 3.338 0.520; H -1.405 2.271 1.860; H -2.893 3.228 1.919; H -1.206 2.215 -1.650; H -0.091 0.130 -2.900; H -0.926 -2.120 -1.671; N 1.124 0.816 1.170; H 1.923 0.378 1.602; H 1.091 1.784 1.447"}}, {"species": "EtCpH", "name": "1-ethylcyclopentadiene", "formula": "C7H10", "smiles": "CCC1=CC=CC1", "spin": "singlet"}], "notes_on_the_results": {"doubts": ["The reaction energy by ωB97M(2) lies 100 kJ/mol outside the range of ωB97M-V, PBE0-D3(BJ) and r²SCAN-D4. Either side may be wrong, as where one determinant describes a species badly.", "In ωB97M-V the quartet of Co(EtCp)2 is only 18 kJ/mol higher, which is too little to be sure of its spin.", "The methods disagree on the spin of Co(EtCp)(NH2): the broken-symmetry doublet (a mixture of spins, with ⟨S²⟩ = 1.01 in ωB97M-V) is lower in ωB97M(2). Every value is for the quartet."]}, "run_times": ["search over shapes, conformers and spins, with the learned potential OrbMol-v2, 4 runs (4 to 33 atoms): 11 to 649 s each on 4 vCPUs (AMD EPYC).", "PBE0-D3(BJ) relaxations and vibrations, in the DFT code (33 atoms): 2,020 s on 16 vCPUs (AMD EPYC).", "single points in four functionals, with PBE0's charges and bond orders, in the DFT code, 3 runs (33 to 37 atoms): 584 to 727 s each on 16 vCPUs (AMD EPYC).", "PBE0-D3(BJ) relaxations and vibrations, in the DFT code (4 atoms): 7 s on 4 vCPUs (AMD EPYC).", "single points in four functionals, with PBE0's charges and bond orders, in the DFT code (4 atoms): 15 s on 4 vCPUs (AMD EPYC).", "PBE0-D3(BJ) relaxations and vibrations, in the DFT code, 2 runs (17 to 20 atoms): 26 to 3,075 s each on 8 vCPUs (AMD EPYC, Intel Xeon).", "single points in four functionals, with PBE0's charges and bond orders, in the DFT code, 3 runs (17 to 20 atoms): 40 to 665 s each on 8 vCPUs (AMD EPYC).", "search for the saddle point, with the learned potential OrbMol-v2 (37 atoms): 1,700 s on 4 vCPUs (AMD EPYC).", "PBE0-D3(BJ) saddle search and vibrations, in the DFT code (37 atoms): 907 s on 16 vCPUs (AMD EPYC)."]}